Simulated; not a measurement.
{"formula": "Li2GeO3", "space_group": "Cmc2_1", "property": "point defect", "of": {"defect": "interstitial Li"}, "method": {"name": "HSE06 supercell at one k-point, with the atoms held where r²SCAN left them after a search in PBEsol, and corrected for its size", "program": "VASP 6.6.1, with our DFT code for the band gap and the permittivities, and pydefect 0.10.1 for the correction"}, "notes": ["Charges from +1 to −1 were calculated, in a supercell of 72 atoms whose images lie 9.6 Å apart. There, at one mean-value k-point, away from Γ, VASP relaxed seven defect structures with PBEsol, and then, with r²SCAN, the best at each charge that the defect held. A relaxation stops, often at its first step in the second functional, once it is predicted to gain under 4 meV more in the first or 8 meV in the second, and that gain is counted. One that runs out of steps may have up to 50 meV left. The size correction (after Kumagai and Oba) uses a static permittivity of 5.8 to 7.5 by axis.", "Only its likeliest places were calculated, so a lower one may have been missed. Only the nearest neighbours are listed, so longer bonds may be left out.", "The remaining notes are on the crystal's structure and ground state.", "The gap in r²SCAN is typically 20 to 30% too narrow, by our tests."], "caution": "Some of these results are doubtful; see the notes after them.", "values": {"host_band_gap_eV": 5.67, "stable_charges": [1, 0], "further_charges_may_be_stable": true, "transition_levels": [{"charges": "+1/0", "above_valence_band_eV": null, "below_conduction_band_eV": null}]}, "structure": {"cell": {"a": 9.583, "b": 5.449, "c": 4.852}, "sites": [["Li", "8b", 0.1755, 0.158, 0], ["Ge", "4a", 0, 0.3209, 0.4912], ["O", "4a", 0, 0.3655, 0.8621], ["O", "8b", 0.1532, 0.1813, 0.3974]], "relaxed_in": "r²SCAN", "starting_structure": "a measured one from the Crystallography Open Database"}, "ground_state": {"method": "r²SCAN", "program": "our DFT code", "energy_above_hull_meV_per_atom": 5, "magnetic_order": "none"}, "notes_on_the_results": {"notes": ["VASP then ran HSE06 on two of the defect's structures and on the perfect cell, with the atoms held. Those are the states that were stable in r²SCAN or might become so, and the hybrid hasn't tested any other charge. The valence-band top is the perfect cell's highest level, moved by r²SCAN's step from its k-point to the true top, and the gap of 5.7 eV is HSE06's by our DFT code.", "As the Fermi level rises through the gap, the defect's charge goes from +1 to 0. (+1/0) isn't settled: at a charge of 0, the study in r²SCAN, with self-interaction taken out, traps its electron, and the hybrid binds it less than that study does, and by under 0.6 eV if at all, on a structure from that study. It isn't known whether the defect can turn negative.", "Counting from the valence-band top, the study from r²SCAN's energies, in the same gap, has (+1/0) at 4.78 eV. That study's energy at a charge of 0 isn't plain r²SCAN's, whose self-interaction tends to spread a carrier. The trapped electron's energy is taken from its orbital, as calculated in the same structure without that carrier. Not all of that study's levels are settled.", "At a charge of +1, it has 4 O at 1.82 to 2.21 Å and 1 Li at 2.17 Å, and one Li atom has moved 0.8 Å away from it.", "With self-interaction taken out, the study in r²SCAN traps an electron 0.89 eV from the conduction-band bottom, at a charge of 0. Methods can differ by half an eV or more on such a carrier, even on one structure.", "These further numbers aren't settled. A state at a charge of 0 isn't counted, since a carrier is bound less than in r²SCAN with its self-interaction taken out. If it is counted, then by HSE06's own states, at +1 and 0, (+1/0) lies 0.09 eV below the conduction-band bottom.", "No starting structure put a second electron into the first one's distortion, so a state with two may lie lower than any here, which would deepen its level or add one.", "HSE06 often makes so wide a gap too narrow, by a few tenths of an eV or, in the widest, by over 2 eV, so levels may lie further from one edge or both than is given, and one just inside the true gap may be missed.", "The remaining notes are on the crystal's structure and ground state.", "The crystal lies 5 meV per atom above another structure of this formula, one built by analogy with a form of Li₂SnO₃, in space group C2/c."], "on_the_method": {"known_error": "This sort of defect wasn't checked systematically, but donors' levels deeper than 0.1 eV were 0.3 eV from measured ones on average, and anion vacancies' 0.5 eV."}}, "run_times": {"this_property": ["Our DFT code, r²SCAN single point (12 atoms, 96 k-points): 5 s on 4 vCPUs (Intel Xeon 6975P-C).", "Our DFT code, HSE06 single point with band energies (12 atoms, 48 k-points, bands at 3 k-points): 31 s on 16 vCPUs (AMD EPYC).", "Our DFT code, r²SCAN single point with band energies (12 atoms, 162 k-points, bands at 4 k-points): 13 s on 4 vCPUs (AMD EPYC).", "Our DFT code, r²SCAN DFPT Γ-point phonons, permittivity and Born charges with their ground state (12 atoms, 96 k-points, further k-points of its own for the field's response): 35 s on 4 vCPUs (AMD EPYC 9R45).", "pydefect, finite-size charge corrections, 14 runs: 2 to 3 s each on 4 vCPUs, summing to 34 s.", "Its runs, timed or not, include those on the perfect crystal, and the semilocal search for the defect's structures."]}}